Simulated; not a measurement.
{"formula": "TiNbGeC", "space_group": "P-6m2", "property": "relaxed structure and formation energy", "method": {"name": "r²SCAN", "program": "dft", "known_error": "On alloys and other crystals with few anions or none in our tests, it missed measured formation enthalpies by 0.05 eV per atom and volumes by 1.5% on average. Its competing phases and elements may have used any of our builds. Put on one zero, their energies agreed within 0.13 meV per atom in nine of ten, but about one magnetic run in fifty ended in another state."}, "notes": ["A learned potential took the relaxation's first steps, and DFT finished it. No distortion of lower symmetry was looked for, except any that an order of spins or orbitals brings, so the crystal may be unstable against one.", "The hull is built from a list of measured and predicted phases of these elements, in the same method. Most of those were relaxed by a learned potential and then loosely by DFT, which in a few left the potential's cell as it was.", "In our tests the cohesive energies of 22 transition metals missed by 0.4 eV per atom on average, and a compound carries its elements' errors in proportion.", "The states at the Fermi level are averaged over about 0.1 eV.", "A label such as Ge1 counts that element's sites, in the structure's order.", "The formation energy is relative to ω-Ti (lower in r²SCAN than its usual form), bcc Nb, diamond Ge and graphite.", "Our list of phases has no other structure of this formula, so none was compared."], "values": {"formation_energy_eV_per_atom": -0.737, "energy_above_hull_meV_per_atom": 31, "cohesive_energy_eV_per_atom": 6.39, "band_gap_eV": 0.0, "states_at_fermi_level_per_eV_per_atom": 0.62, "unenhanced_sommerfeld_coefficient_mJ_per_K2_per_mol_of_atoms": 1.45, "density_g_per_cm3": 6.79, "volume_Å3_per_atom": 13.78, "magnetic_order": "none", "dimensions_of_bonding": 3, "is_polar": false, "nearest_neighbours_Å": {"Ti–C": 2.12, "Nb–C": 2.2, "Ti–Ge": 2.73, "Nb–Ge": 2.76}, "neighbours": {"Ti": "3 C at 2.12 Å, 3 Ge at 2.73 Å, 3 Nb at 2.99 Å and 6 Ti at 3.13 Å", "Nb": "3 C at 2.20 Å, 3 Ge at 2.76 Å, 3 Ti at 2.99 Å and 6 Nb at 3.13 Å", "Ge1": "6 Nb at 2.76 Å and 6 Ge at 3.13 Å [anticuboctahedron]", "Ge2": "6 Ti at 2.73 Å and 6 Ge at 3.13 Å [anticuboctahedron]", "C": "3 Ti at 2.12 Å and 3 Nb at 2.20 Å [CTi₃Nb₃ octahedron, angles 87 to 95°]"}, "lowest_mixture_of_other_formulas": [{"formula": "Ti2NbGeC2", "space_group": "P6_3/mmc", "share_of_atoms": 0.5, "formation_energy_eV_per_atom": -0.861, "structure_is_from": "our own calculations"}, {"formula": "Nb5Ge3C", "space_group": "P6_3/mcm", "share_of_atoms": 0.25, "formation_energy_eV_per_atom": -0.606, "structure_is_from": "OQMD"}, {"formula": "Ti3GeC2", "space_group": "P6_3/mmc", "share_of_atoms": 0.167, "formation_energy_eV_per_atom": -0.951, "structure_is_from": "the Materials Project"}, {"formula": "NbGe2", "space_group": "P6_222", "share_of_atoms": 0.083, "formation_energy_eV_per_atom": -0.329, "structure_is_from": "the Materials Project"}], "energy_above_that_mixture_meV_per_atom": 31}, "structure": {"cell": {"a": 3.126, "c": 13.029}, "sites": [["Ti", "2g", 0, 0, 0.3429], ["Nb", "2h", "1/3", "2/3", 0.1602], ["Ge", "1a", 0, 0, 0], ["Ge", "1d", "1/3", "2/3", 0.5], ["C", "2i", "2/3", "1/3", 0.2572]], "relaxed_in": "r²SCAN", "before_relaxation": {"source": "a calculated one from the Open Quantum Materials Database", "space_group": "P-6m2", "cell": {"a": 3.132, "c": 13.138}, "sites": [["Ti", "2g", 0, 0, 0.3423], ["Nb", "2h", "1/3", "2/3", 0.1605], ["Ge", "1a", 0, 0, 0], ["Ge", "1d", "1/3", "2/3", 0.5], ["C", "2i", "2/3", "1/3", 0.2567]]}}, "notes_on_the_results": {"notes": ["Through its 3 C, Ti shares edges with 3 Nb, and corners with 6 Ti (Ti–C–Ti 95°) and 3 Nb. Through its 3 C, Nb shares edges with 3 Ti, and corners with 3 Ti and 6 Nb (Nb–C–Nb 90°). That count leaves out Ge.", "No lower state came from starting with parallel or opposed spins."]}, "run_times": {"relaxation_and_ground_state": ["The learned potential PET-MAD, first guess at the structure, which DFT may not use (8 atoms): 12 s on 4 vCPUs (AMD EPYC).", "r²SCAN single point, 10 runs: from 6 s (8 atoms, 363 k-points, light settings) to 28 s (16 atoms, 242 k-points, spin-polarised, light settings) on 4 vCPUs (AMD EPYC), summing to 1.9 min.", "r²SCAN single point, 2 runs (16 atoms, 288 k-points, spin-polarised, light settings): 21 to 23 s each on 16 vCPUs (AMD EPYC).", "r²SCAN relaxation (8 atoms, 432 k-points, 6 steps): 26 s on 4 vCPUs (AMD EPYC).", "r²SCAN relaxation (8 atoms, 1,024 k-points, 5 steps): 11 s on 16 vCPUs (AMD EPYC).", "r²SCAN single point with band energies (8 atoms, 507 k-points, bands at 164 k-points): 22 s on 4 vCPUs (AMD EPYC).", "Together these used 26 vCPU-minutes."]}}